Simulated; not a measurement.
{"material": "amorphous Si₇₈Zn₂₂ oxide", "family": "silicate glasses and oxynitrides", "design": {"base": "Si", "second": "Zn", "second_percent": 22, "third": null, "third_percent": 0, "fourth": null, "fourth_percent": 0, "nitrogen": 0}, "nominal_atomic_percent": {"O": 64.03, "Si": 28.06, "Zn": 7.91}, "method": "One cell of this glass, which learned potentials quenched from the melt and DFT then relaxed. One cell's values scatter about the glass's. Springs kept the hot anions from pairing. So fast a quench leaves more disorder than a real glass has, and the composition may really crystallise or unmix. VASP then calculated the cells in r²SCAN+rVV10 at one k-point, without spin. A cell counts as relaxed if no force is over 0.15 eV/Å. A learned potential proposes how the ions follow a strain or a field, and directions in which it slides are pinned. That can leave one cell's modulus a fifth too high. The moduli are Voigt's averages, an upper bound. Neighbours are counted within 1.32 times the cation's usual distance to its three nearest anions, and their means are over the cations. The mean bond length averages each kind of bond's median. The formation energy is from the elements' crystals and molecules, whose runs had their own cutoff and k-meshes, with no correction. The electrons' responses are plain r²SCAN's. The spectrum is of independent electrons on a finer mesh, with the empty bands raised by HSE06's shift. Tauc's line is fitted where α is 30,000 to 200,000 per cm, and no gap is given where it ends well below the cells' lowest transitions. The index is at 633 nm, from ε∞ in a finite field, with that spectrum's dispersion.", "check_against_measurements": {"summary": "Against measurements on dense films and bulk glasses of oxides and oxynitrides, this method's mean error, and its root-mean-square error in a change, were: density 1% low and 5% (45 cases); Young's modulus 18% low and 21% (29 cases); index 1% high and 3% (34 cases); dielectric constant κ 3% low and 37% (76 cases); Tauc gap 13% low and 23% (31 cases, and 1 with no value). Over amorphous materials of all sorts, they were 1% high and 2% for 50 bond lengths, and 1% high and 13% for 53 coordination numbers. No formation energy or thermal conductivity was compared.", "properties": {"density": {"bar": "met", "least_change_taken_as_resolved": "12%"}, "Young's modulus": {"bar": "missed, with an error in a change of 21% (23% among films), against a bar of 11% and 64% for predicting no change", "least_change_taken_as_resolved": "26%"}, "refractive index": {"bar": "missed, with an error in a change of 4.1% among films, against a bar of 3.5% and 19% for predicting no change", "least_change_taken_as_resolved": "7%"}, "dielectric constant κ": {"bar": "missed, with an error in a change of 37% (45% among films), against a bar of 15% and 90% for predicting no change", "least_change_taken_as_resolved": "45%"}, "Tauc gap": {"bar": "missed, with an error in a change of 23%, against a bar of 9% and 39% for predicting no change", "least_change_taken_as_resolved": "26%"}, "mean bond length": {"bar": "missed, with an error in a change of 2.7% among films, against a bar of 2% and 22% for predicting no change", "least_change_taken_as_resolved": "4%"}, "mean coordination number": {"bar": "missed, with an error in a change of 13% (15% among films), against a bar of 10% and 69% for predicting no change", "least_change_taken_as_resolved": "17%"}}}, "atoms_in_the_cell": {"O": 64, "Si": 28, "Zn": 8}, "density_g_per_cm3": 2.508, "youngs_modulus_gpa": 52.206, "mean_coordination": 3.917, "mean_bond_length_angstrom": 1.69, "formation_energy_ev_per_atom": -2.71, "bulk_modulus_gpa": 32.094, "shear_modulus_gpa": 21.241, "failures": [], "structure_from_the_learned_potential": {"cubic_cell_side_angstrom": 11.617, "positions_angstrom": {"O": [[6.486, 0.49, 9.603], [10.904, 0.124, 1.232], [1.312, 10.351, 2.152], [11.088, 9.076, 0.781], [2.859, 2.876, 5.992], [6.536, 8.835, 1.998], [7.981, 2.757, 10.057], [7.589, 2.117, 5.046], [3.151, 6.134, 2.328], [11.066, 11.456, 5.199], [1.634, 9.889, 9.515], [9.226, 9.538, 5.382], [10.118, 4.416, 6.073], [2.09, 0.297, 4.698], [1.961, 0.451, 8.235], [0.55, 2.386, 0.904], [5.104, 3.07, 4.737], [3.056, 1.472, 1.286], [4.183, 10.678, 9.806], [1.207, 4.712, 6.537], [8.065, 7.686, 3.879], [11.544, 0.986, 9.824], [6.372, 7.801, 11.118], [5.225, 10.178, 5.412], [5.638, 6.918, 8.646], [0.386, 2.159, 5.803], [7.785, 5.03, 6.925], [6.117, 10.357, 11.558], [8.838, 5.228, 10.609], [10.226, 7.508, 10.508], [6.366, 1.698, 2.695], [8.092, 0.723, 0.067], [6.633, 6.286, 2.122], [3.958, 10.958, 2.673], [8.061, 7.315, 9.119], [4.971, 4.269, 1.763], [2.21, 2.092, 10.485], [2.972, 3.647, 3.336], [3.325, 5.915, 7.794], [3.136, 8.909, 11.532], [6.273, 4.714, 10.055], [5.461, 7.75, 4.139], [9.742, 2.36, 2.204], [3.458, 5.315, 5.256], [9.059, 0.568, 9.114], [2.721, 8.804, 4.479], [3.489, 8.257, 9.021], [7.373, 3.987, 0.771], [11.261, 10.811, 8.014], [0.374, 1.414, 3.251], [1.179, 2.846, 8.233], [2.589, 4.015, 0.741], [1.689, 7.174, 6.184], [7.034, 8.339, 6.18], [0.111, 8.889, 5.07], [7.087, 4.083, 3.364], [1.832, 9.771, 6.833], [10.218, 10.191, 10.252], [10.013, 5.855, 8.34], [8.504, 9.06, 0.238], [10.427, 10.007, 3.103], [9.36, 7.009, 6.094], [6.413, 9.452, 9.103], [4.47, 7.883, 6.546]], "Si": [[6.909, 9.033, 0.444], [11.088, 1.624, 1.858], [8.448, 8.125, 5.41], [7.594, 4.169, 10.757], [6.627, 7.9, 9.522], [3.622, 3.692, 4.818], [0.593, 0.906, 4.802], [10.484, 11.461, 9.312], [4.183, 7.274, 8.01], [9.337, 6.451, 9.675], [9.333, 5.57, 6.867], [6.525, 2.686, 4.017], [3.106, 9.448, 10.051], [5.552, 8.659, 5.611], [1.322, 1.586, 9.234], [10.608, 9.987, 4.696], [1.371, 3.108, 6.661], [2.397, 5.772, 6.46], [2.099, 2.496, 0.439], [3.389, 4.594, 2.027], [6.706, 7.608, 3.03], [6.509, 4.684, 1.976], [7.919, 1.128, 10.165], [11.358, 10.289, 1.804], [9.998, 8.948, 11.228], [5.793, 10.704, 9.983], [1.261, 10.6, 8.104], [1.589, 8.686, 5.637]], "Zn": [[2.157, 0.438, 2.669], [3.619, 10.664, 4.608], [8.082, 1.816, 1.564], [3.496, 7.197, 3.766], [6.654, 5.096, 8.32], [8.87, 3.241, 5.57], [4.815, 0.901, 2.026], [3.071, 9.797, 1.471]]}}, "structure_relaxed_by_dft": {"cubic_cell_side_angstrom": 11.56, "positions_angstrom": {"O": [[6.438, 0.518, 9.542], [10.848, 0.151, 1.223], [1.284, 10.325, 2.206], [11.053, 9.058, 0.761], [2.816, 2.862, 5.977], [6.51, 8.796, 1.993], [7.956, 2.756, 9.996], [7.554, 2.029, 5.04], [3.156, 6.118, 2.321], [10.973, 11.43, 5.154], [1.611, 9.852, 9.462], [9.164, 9.496, 5.401], [10.081, 4.35, 6.026], [2.076, 0.324, 4.712], [1.952, 0.476, 8.161], [0.559, 2.403, 0.884], [5.06, 2.988, 4.701], [3.063, 1.471, 1.259], [4.145, 10.638, 9.747], [1.168, 4.718, 6.47], [8.041, 7.65, 3.881], [11.479, 0.976, 9.763], [6.324, 7.762, 11.051], [5.226, 10.137, 5.418], [5.622, 6.867, 8.585], [0.333, 2.166, 5.788], [7.749, 4.955, 6.906], [6.087, 10.324, 11.498], [8.787, 5.218, 10.586], [10.221, 7.465, 10.442], [6.359, 1.658, 2.664], [8.099, 0.693, 0.026], [6.621, 6.242, 2.13], [3.945, 10.923, 2.692], [8.046, 7.288, 9.067], [4.959, 4.22, 1.792], [2.218, 2.083, 10.409], [2.93, 3.62, 3.312], [3.284, 5.871, 7.767], [3.104, 8.896, 11.513], [6.218, 4.685, 10.044], [5.441, 7.71, 4.136], [9.683, 2.386, 2.181], [3.469, 5.274, 5.232], [9.003, 0.579, 8.996], [2.721, 8.798, 4.416], [3.475, 8.2, 9.017], [7.351, 3.936, 0.793], [11.208, 10.762, 7.923], [0.378, 1.447, 3.235], [1.127, 2.873, 8.202], [2.603, 4.015, 0.706], [1.7, 7.151, 6.101], [6.996, 8.249, 6.196], [0.105, 8.874, 5.026], [7.062, 4.038, 3.393], [1.858, 9.732, 6.781], [10.142, 10.136, 10.153], [9.981, 5.772, 8.307], [8.47, 8.998, 0.224], [10.314, 9.964, 3.078], [9.329, 6.947, 6.086], [6.385, 9.417, 9.041], [4.418, 7.844, 6.522]], "Si": [[6.874, 8.991, 0.436], [11.039, 1.654, 1.842], [8.411, 8.069, 5.421], [7.557, 4.148, 10.726], [6.602, 7.861, 9.455], [3.592, 3.649, 4.792], [0.574, 0.923, 4.785], [10.422, 11.406, 9.219], [4.148, 7.224, 7.988], [9.313, 6.41, 9.628], [9.297, 5.498, 6.836], [6.499, 2.619, 4.007], [3.075, 9.407, 10.023], [5.529, 8.609, 5.609], [1.308, 1.596, 9.174], [10.521, 9.955, 4.673], [1.321, 3.12, 6.629], [2.385, 5.748, 6.414], [2.108, 2.499, 0.412], [3.377, 4.577, 2.013], [6.685, 7.572, 3.029], [6.495, 4.64, 1.998], [7.888, 1.128, 10.075], [11.285, 10.258, 1.808], [9.965, 8.905, 11.153], [5.754, 10.67, 9.92], [1.265, 10.56, 8.041], [1.59, 8.668, 5.572]], "Zn": [[2.168, 0.472, 2.672], [3.62, 10.659, 4.64], [8.048, 1.766, 1.54], [3.488, 7.153, 3.78], [6.61, 5.037, 8.299], [8.839, 3.157, 5.549], [4.812, 0.879, 1.965], [3.025, 9.725, 1.544]]}}, "run_times": ["melt and quench on the learned potential PET-MAD-S 1.6 (with VASP's single points, to correct its pressure), 6 runs (100 atoms): 5,535 to 5,880 s each on 4 vCPUs (AMD EPYC).", "r²SCAN+rVV10 relaxation in VASP, 6 runs (100 atoms): 511 to 3,012 s each on 16 vCPUs (AMD EPYC).", "r²SCAN response to a field in VASP, 4 runs (100 atoms): 1,295 to 1,739 s each on 16 vCPUs (AMD EPYC).", "r²SCAN response to a field in VASP (again, by damped steps, as the Born charges had missed their sum rule), 3 runs (100 atoms): 1,058 to 1,647 s each on 16 vCPUs (AMD EPYC, Intel Xeon).", "r²SCAN+rVV10 force constants in VASP, 4 runs (100 atoms): 1,351 to 2,055 s each on 16 vCPUs (AMD EPYC, Intel Xeon).", "r²SCAN+rVV10 elastic constants in VASP, 6 runs (100 atoms): 1,616 to 2,989 s each on 16 vCPUs (AMD EPYC).", "HSE06 levels in VASP, 4 runs (100 atoms): 176 to 262 s each on 16 vCPUs (AMD EPYC, Intel Xeon).", "r²SCAN optical spectrum in VASP, 4 runs (100 atoms): 420 to 949 s each on 16 vCPUs (AMD EPYC, Intel Xeon)."]}